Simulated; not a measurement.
{"formula": "NaMn5Se8", "space_group": "Cm", "property": "band gap", "method": {"name": "HSE06, without phonons or spin–orbit coupling", "program": "dft", "known_error": "In our tests HSE06 and r²SCAN disagreed on which magnets are half-metals, as on Co₂MnSi and Co₂FeSi, and we have no test of one spin's gap against measurement."}, "notes": ["HSE06 exaggerates a metal's splitting of the spins, and can make a half-metal of one that really has no such gap, or no moments.", "The calculation keeps the crystal's symmetry, so it could miss a gap that needs orbitals or charges to order, or atoms to pair.", "The remaining notes are on the crystal's structure and ground state.", "Without a U, r²SCAN can turn an insulating sulfide or selenide with moments into a metal, as r²SCAN did GaV₄S₈ in our tests, though most such metals had no gap in HSE06 either.", "r²SCAN can give a metal moments that are too large, or that the real one lacks, and can choose the wrong order.", "r²SCAN's large moments on Mn made several metals' volumes over 5% too large in our tests."], "values": {"band_gap_eV": 0.0, "gap_of_one_spin_eV": 2.14}, "structure": {"cell": {"a": 19.385, "b": 3.74, "c": 8.774, "beta": 105.48}, "sites": [["Na", "2a", 0, 0, 0], ["Mn", "2a", 0.1263, 0, 0.4664], ["Mn", "2a", 0.1774, 0, 0.8477], ["Mn", "2a", 0.4724, 0, 0.5111], ["Mn", "2a", 0.7674, 0, 0.1755], ["Mn", "2a", 0.8214, 0, 0.5593], ["Se", "2a", 0.0475, 0, 0.6658], ["Se", "2a", 0.2389, 0, 0.3619], ["Se", "2a", 0.3031, 0, 0.0185], ["Se", "2a", 0.3996, 0, 0.7173], ["Se", "2a", 0.5476, 0, 0.3094], ["Se", "2a", 0.64, 0, 1.0052], ["Se", "2a", 0.708, 0, 0.6623], ["Se", "2a", 0.8978, 0, 0.3566]], "relaxed_in": "r²SCAN", "starting_structure": "a calculated one from the Alexandria database"}, "ground_state": {"method": "r²SCAN", "program": "dft", "energy_above_hull_meV_per_atom": 32, "band_gap_eV": 0.0, "magnetic_order": "ferromagnetic"}, "notes_on_the_results": {"notes": ["It is a half-metal in HSE06: the minority spin has a gap of 2.14 eV, with the Fermi level about 0.6 eV above the gap's lower edge.", "In r²SCAN it is a half-metal too."]}, "run_times": {"this_property": ["HSE06 single point with band energies (14 atoms, 60 k-points, bands at 13 k-points, spin-polarised): 3.9 min on 16 vCPUs (Intel Xeon).", "HSE06 single point with band energies (14 atoms, 60 k-points, bands at 13 k-points, spin-polarised): 2.9 min on 32 vCPUs (Intel Xeon).", "PBEsol+U single point, 2 runs (14 atoms, 10 k-points, spin-polarised): 9 to 14 s each on 4 vCPUs (Intel Xeon).", "PBEsol+U search for the lowest filling of the orbitals (14 atoms, 10 k-points, spin-polarised, light settings): 43 s on 4 vCPUs (Intel Xeon).", "Together these used 2.6 vCPU-hours."]}}